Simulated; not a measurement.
{"material": "amorphous Al₁₄Ta₉Te₇₇ oxide", "family": "optical oxide films and glasses", "design": {"base": "Te", "second": "Ta", "second_percent": 9, "third": "Al", "third_percent": 14, "fourth": null, "fourth_percent": 0}, "nominal_atomic_percent": {"Al": 4.71, "O": 66.39, "Ta": 3.03, "Te": 25.88}, "method": "One cell of this glass, which learned potentials quenched from the melt and DFT then relaxed. One cell's values scatter about the glass's. Springs kept the hot anions from pairing. So fast a quench leaves more disorder than a real glass has, and the composition may really crystallise or unmix. VASP then calculated the cells in r²SCAN+rVV10 at one k-point, without spin. A cell counts as relaxed if no force is over 0.15 eV/Å. A learned potential proposes how the ions follow a strain or a field, and directions in which it slides are pinned. That can leave one cell's modulus a fifth too high. The moduli are Voigt's averages, an upper bound. Neighbours are counted within 1.32 times the cation's usual distance to its three nearest anions, and their means are over the cations. The mean bond length averages each kind of bond's median. The formation energy is from the elements' crystals and molecules, whose runs had their own cutoff and k-meshes, with no correction. The electrons' responses are plain r²SCAN's. The spectrum is of independent electrons on a finer mesh, with the empty bands raised by HSE06's shift. Tauc's line is fitted where α is 30,000 to 200,000 per cm, and no gap is given where it ends well below the cells' lowest transitions. The index is at 633 nm, from ε∞ in a finite field, with that spectrum's dispersion.", "check_against_measurements": {"summary": "Against measurements on dense films and bulk glasses of oxides and oxynitrides, this method's mean error, and its root-mean-square error in a change, were: density 1% low and 5% (45 cases); Young's modulus 18% low and 21% (29 cases); index 1% high and 3% (34 cases); dielectric constant κ 3% low and 37% (76 cases); Tauc gap 13% low and 23% (31 cases, and 1 with no value). Over amorphous materials of all sorts, they were 1% high and 2% for 50 bond lengths, and 1% high and 13% for 53 coordination numbers. No formation energy or thermal conductivity was compared.", "properties": {"density": {"bar": "met", "least_change_taken_as_resolved": "12%"}, "Young's modulus": {"bar": "missed, with an error in a change of 21% (23% among films), against a bar of 11% and 64% for predicting no change", "least_change_taken_as_resolved": "26%"}, "refractive index": {"bar": "missed, with an error in a change of 4.1% among films, against a bar of 3.5% and 19% for predicting no change", "least_change_taken_as_resolved": "7%"}, "dielectric constant κ": {"bar": "missed, with an error in a change of 37% (45% among films), against a bar of 15% and 90% for predicting no change", "least_change_taken_as_resolved": "57%"}, "Tauc gap": {"bar": "missed, with an error in a change of 23%, against a bar of 9% and 39% for predicting no change", "least_change_taken_as_resolved": "26%"}, "mean bond length": {"bar": "missed, with an error in a change of 2.7% among films, against a bar of 2% and 22% for predicting no change", "least_change_taken_as_resolved": "4%"}, "mean coordination number": {"bar": "missed, with an error in a change of 13% (15% among films), against a bar of 10% and 69% for predicting no change", "least_change_taken_as_resolved": "17%"}}}, "atoms_in_the_cell": {"Al": 5, "O": 67, "Ta": 3, "Te": 26}, "density_g_per_cm3": 5.507, "youngs_modulus_gpa": 53.846, "mean_coordination": 4.147, "mean_bond_length_angstrom": 1.921, "formation_energy_ev_per_atom": -1.551, "static_dielectric_constant": 17.307, "refractive_index": 2.105, "tauc_gap_ev": 3.544, "bulk_modulus_gpa": 32.614, "shear_modulus_gpa": 21.981, "electronic_dielectric_constant": 4.191, "hse06_gap_between_levels_at_gamma_ev": 3.534, "failures": [], "structure_from_the_learned_potential": {"cubic_cell_side_angstrom": 11.369, "positions_angstrom": {"Al": [[0.246, 1.34, 4.032], [8.378, 5.804, 11.222], [9.227, 7.595, 8.555], [0.159, 8.87, 4.302], [5.983, 10.791, 6.884]], "O": [[5.021, 1.63, 8.777], [2.908, 2.824, 2.187], [7.037, 10.964, 8.263], [0.905, 8.943, 2.695], [2.349, 7.139, 6.719], [5.923, 8.759, 3.238], [4.376, 10.517, 7.532], [3.049, 0.406, 1.059], [9.936, 9.442, 4.225], [9.59, 0.813, 10.834], [6.547, 5.52, 0.094], [1.66, 4.909, 5.488], [7.84, 5.11, 6.335], [6.427, 9.456, 5.869], [1.711, 7.019, 1.025], [1.716, 9.6, 10.928], [3.591, 2.092, 6.735], [0.79, 1.018, 0.439], [6.89, 5.253, 8.678], [3.967, 3.969, 4.691], [1.397, 1.821, 5.323], [3.33, 11.058, 5.172], [4.089, 4.238, 0.23], [6.567, 3.343, 4.678], [8.71, 4.266, 10.381], [3.809, 5.238, 7.409], [3.095, 9.535, 1.831], [9.085, 2.721, 4.98], [10.775, 5.015, 2.507], [4.889, 7.818, 7.374], [8.406, 6.028, 1.686], [1.269, 0.524, 8.271], [9.748, 5.946, 8.437], [7.338, 2.255, 8.144], [10.264, 8.884, 9.326], [8.188, 7.365, 10.208], [10.422, 0.542, 4.997], [2.392, 9.218, 7.947], [5.883, 5.756, 3.642], [9.589, 10.77, 7.313], [1.13, 9.608, 5.591], [0.087, 2.761, 9.71], [1.088, 3.812, 0.599], [4.035, 8.632, 9.735], [5.962, 1.001, 6.093], [4.243, 6.986, 1.687], [8.032, 10.069, 10.705], [10.873, 10.154, 0.909], [1.754, 7.04, 9.478], [0.349, 7.137, 4.618], [9.416, 0.767, 2.2], [1.067, 0.135, 3.073], [5.402, 0.997, 3.034], [5.323, 10.845, 10.245], [10.386, 4.898, 5.438], [8.034, 7.696, 4.625], [7.203, 0.318, 1.324], [0.158, 2.712, 2.979], [5.043, 1.759, 0.47], [8.488, 9.215, 1.981], [10.383, 8.088, 6.974], [7.759, 7.993, 7.648], [10.361, 2.123, 7.365], [4.507, 6.128, 9.722], [10.261, 6.279, 0.064], [6.039, 8.622, 0.488], [7.432, 3.052, 2.181]], "Ta": [[3.506, 7.144, 8.456], [9.124, 10.795, 0.805], [1.379, 10.698, 1.453]], "Te": [[5.052, 0.021, 1.406], [0.786, 7.941, 10.824], [8.601, 4.412, 8.447], [6.755, 8.757, 10.141], [5.463, 3.958, 3.271], [6.68, 0.902, 9.577], [8.559, 4.522, 4.72], [0.206, 6.15, 6.225], [3.238, 1.59, 4.938], [5.576, 2.571, 7.108], [3.167, 2.507, 0.324], [2.657, 7.84, 2.498], [5.521, 4.602, 10.206], [10.769, 2.259, 0.082], [8.085, 9.458, 3.856], [11.079, 9.699, 7.762], [2.978, 9.366, 6.074], [9.184, 1.08, 6.261], [10.151, 6.679, 1.906], [6.099, 7.315, 2.036], [3.519, 10.404, 9.297], [3.409, 5.675, 5.61], [0.835, 2.253, 7.974], [1.245, 4.142, 2.447], [7.584, 1.377, 2.958], [6.665, 7.558, 6.204]]}}, "structure_relaxed_by_dft": {"cubic_cell_side_angstrom": 11.518, "positions_angstrom": {"Al": [[0.354, 1.331, 4.115], [8.464, 5.921, 11.337], [9.329, 7.711, 8.609], [0.143, 8.974, 4.255], [6.215, 10.94, 7.027]], "O": [[5.131, 1.626, 8.949], [2.98, 2.91, 2.213], [7.261, 11.164, 8.425], [0.874, 9.005, 2.632], [2.366, 7.284, 6.774], [6.094, 8.84, 3.253], [4.666, 10.631, 7.718], [3.065, 0.415, 1.14], [10.093, 9.624, 4.264], [9.714, 0.799, 11.035], [6.61, 5.663, 0.002], [1.637, 5.037, 5.513], [7.966, 5.349, 6.397], [6.605, 9.611, 5.975], [1.759, 7.126, 0.939], [1.751, 9.701, 11.205], [3.686, 2.078, 6.885], [0.785, 1.0, 0.491], [6.949, 5.324, 8.758], [3.963, 4.021, 4.788], [1.51, 1.798, 5.391], [3.326, 11.181, 5.467], [4.199, 4.272, 0.225], [6.597, 3.526, 4.797], [8.794, 4.4, 10.463], [3.735, 5.329, 7.501], [3.109, 9.687, 2.002], [9.052, 2.84, 5.291], [10.896, 4.97, 2.383], [4.934, 7.868, 7.387], [8.493, 6.06, 1.668], [1.187, 0.448, 8.448], [9.823, 6.047, 8.53], [7.421, 2.284, 8.315], [10.328, 9.042, 9.37], [8.294, 7.484, 10.309], [10.546, 0.709, 5.029], [2.563, 9.392, 7.928], [5.814, 5.869, 3.667], [9.813, 10.892, 7.289], [1.144, 9.651, 5.561], [0.027, 2.685, 9.905], [1.109, 3.772, 0.628], [4.129, 8.762, 9.794], [6.086, 1.02, 6.249], [4.289, 7.21, 1.678], [8.156, 10.174, 10.896], [11.001, 10.329, 0.955], [1.809, 7.281, 9.564], [0.298, 7.237, 4.605], [9.464, 0.731, 2.248], [1.049, 0.067, 3.14], [5.431, 0.908, 3.061], [5.461, 10.987, 10.369], [10.477, 5.023, 5.38], [8.205, 7.832, 4.691], [7.257, 0.263, 1.355], [0.232, 2.701, 3.054], [5.08, 1.739, 0.519], [8.655, 9.303, 2.019], [10.472, 8.179, 7.046], [7.828, 8.073, 7.736], [10.575, 2.168, 7.463], [4.521, 6.212, 9.803], [10.348, 6.435, 0.064], [6.168, 8.702, 0.474], [7.483, 3.023, 2.227]], "Ta": [[3.562, 7.28, 8.515], [9.234, 10.919, 0.849], [1.383, 10.831, 1.481]], "Te": [[5.058, 11.515, 1.43], [0.827, 8.076, 10.955], [8.672, 4.535, 8.55], [6.901, 8.883, 10.297], [5.451, 4.049, 3.406], [6.814, 0.922, 9.734], [8.579, 4.592, 4.82], [0.143, 6.232, 6.189], [3.344, 1.527, 5.115], [5.674, 2.557, 7.29], [3.259, 2.558, 0.369], [2.641, 7.93, 2.465], [5.572, 4.722, 10.302], [10.905, 2.213, 0.138], [8.249, 9.564, 3.878], [11.21, 9.762, 7.824], [2.952, 9.366, 6.05], [9.372, 1.141, 6.374], [10.244, 6.667, 1.918], [6.148, 7.411, 2.044], [3.738, 10.556, 9.34], [3.402, 5.751, 5.698], [0.834, 2.2, 8.216], [1.234, 4.155, 2.459], [7.623, 1.346, 2.956], [6.781, 7.711, 6.246]]}}, "run_times": ["melt and quench on the learned potential PET-MAD-S 1.6 (with VASP's single points, to correct its pressure), 6 runs (96 to 101 atoms): 7,585 to 8,100 s each on 4 vCPUs (AMD EPYC).", "r²SCAN+rVV10 relaxation in VASP, 6 runs (96 to 101 atoms): 400 to 1,027 s each on 16 vCPUs (AMD EPYC, Intel Xeon).", "r²SCAN response to a field in VASP, 4 runs (101 atoms): 1,446 to 1,807 s each on 16 vCPUs (AMD EPYC, Intel Xeon).", "r²SCAN+rVV10 force constants in VASP, 4 runs (101 atoms): 623 to 849 s each on 16 vCPUs (AMD EPYC, Intel Xeon).", "r²SCAN+rVV10 elastic constants in VASP, 6 runs (96 to 101 atoms): 852 to 4,901 s each on 16 vCPUs (AMD EPYC).", "HSE06 levels in VASP, 4 runs (101 atoms): 234 to 732 s each on 16 vCPUs (AMD EPYC).", "r²SCAN optical spectrum in VASP, 4 runs (101 atoms): 400 to 1,090 s each on 16 vCPUs (AMD EPYC, Intel Xeon)."]}